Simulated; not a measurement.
{"formula": "K2B2S7", "space_group": "C2/c", "property": "electronic permittivity and Born charges", "method": {"name": "HSE06 perturbation theory, with the ions held, on the structure from r²SCAN", "program": "dft", "known_error": "In our tests of HSE06 on 19 crystals without moments, the electronic permittivity was typically 2% from the measured one, and at worst 35% too low."}, "notes": ["The indices and the reflectance, at normal incidence, hold well below the gap and above the vibrations, and the polarisability is by Clausius and Mossotti's relation. A single permittivity is a mean over directions, and the single index and the reflectance follow from the mean electronic permittivity. The principal indices are listed lowest first, and the birefringence is their spread.", "Tensors have x along a and y in the plane of a and b, and a Born tensor is that of the atom at its site's listed position, with a row for each direction of the field. An element's sites are numbered in the structure's order.", "The structure's stability wasn't tested in HSE06.", "The remaining notes are on the crystal's structure and ground state.", "The gap in r²SCAN is typically 20 to 30% too narrow, by our tests."], "values": {"electronic_permittivity": 3.73, "refractive_index": 1.93, "principal_refractive_indices": [1.775, 1.812, 2.182], "birefringence": 0.407, "reflectance_below_the_gap": 0.101, "electronic_polarisability_Å3_per_formula_unit": 28.8, "electronic_permittivity_tensor": [[3.93, 0, 0.73], [0, 3.15, 0], [0.73, 0, 4.11]], "born_charges_e": [{"site": "K", "mean": 1.27, "tensor": [[1.16, -0.04, -0.05], [-0.01, 1.35, -0.02], [-0.08, 0.08, 1.31]]}, {"site": "B", "mean": 1.14, "tensor": [[1.17, 0.24, 0.37], [0.12, 0.74, 0.19], [0.15, 0.3, 1.51]]}, {"site": "S1", "mean": -1.26, "tensor": [[-1.1, 0, -0.89], [0, -0.85, 0], [-0.67, 0, -1.82]]}, {"site": "S2", "mean": -0.62, "tensor": [[-0.38, -0.05, -0.06], [0.01, -0.76, -0.05], [0.02, -0.22, -0.73]]}, {"site": "S3", "mean": -0.52, "tensor": [[-0.72, -0.2, 0.29], [-0.1, -0.45, -0.19], [0.26, -0.31, -0.38]]}, {"site": "S4", "mean": -0.64, "tensor": [[-0.68, -0.26, -0.11], [-0.16, -0.46, -0.15], [-0.02, -0.06, -0.79]]}]}, "structure": {"cell": {"a": 14.943, "b": 6.846, "c": 11.811, "beta": 123.06}, "sites": [["K", "8f", 0.1012, 0.2307, 0.0228], ["B", "8f", 0.1164, 0.2756, 0.3512], ["S", "4e", 0, 0.4552, 0.25], ["S", "8f", 0.0773, 0.02, 0.2704], ["S", "8f", 0.1368, 0.2943, 0.5253], ["S", "8f", 0.2305, 0.3769, 0.3408]], "relaxed_in": "r²SCAN", "starting_structure": "a measured one from the Crystallography Open Database"}, "ground_state": {"method": "r²SCAN", "program": "dft", "energy_above_hull_meV_per_atom": 0, "magnetic_order": "none"}, "run_times": {"this_property": ["HSE06 single point (22 atoms, 9 k-points): 10 s on 16 vCPUs (AMD EPYC).", "HSE06 DFPT permittivity and Born charges with their ground state (22 atoms, 9 k-points, further k-points of its own for the field's response): 63 s on 32 vCPUs (AMD EPYC).", "Together these used 36 vCPU-minutes."]}}